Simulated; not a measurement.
{"material": "Er₂Pt on InGaAs₂(001)", "family": "metallic compounds on III–V and II–VI semiconductors", "design": {"semiconductor": "InGaAs2", "face": "(001)", "contact": "Er2Pt"}, "name": "Er₂Pt on InGaAs₂(001)", "semiconductor": "InGaAs2", "semiconductor_face": "(001)", "contact": "Er2Pt", "contact_structure": "relaxed from COD 1524412", "contact_space_group": "Pnma", "spin": "none, so any magnetic order is left out", "terminating_element": null, "segregated_element": null, "method": "Periodic cells of alternating semiconductor and contact, each with two interfaces and its own orientation of the contact, which takes the strain. The learned potential PET-MAD chose each cell's endings and arrangement. Our DFT code then relaxed all but the semiconductor's middle in r²SCAN (with that build's own PAW datasets, at 570 eV). That build's own runs of the bulk crystals set its energies and levels against tables of the crystals' lattices, energies of formation and HSE06 band edges. A barrier joins r²SCAN's Fermi level to the bulk's HSE06 band edges through the electrostatic potential in that middle, with spin–orbit coupling in the valence edge. It and the interface energy are means of the cell's two interfaces. The interface energy is against the bulk semiconductor and the strained contact, whose strain energy is the learned potential's, at the chemical potentials given, which are in the middle of any range that is left free, and against the pure element for any added atoms. That with no reservoir has each cell at the potentials that favour it least, of those that the two crystals allow with the difference between the two mixed elements held as given. A relaxation has settled once its forces are under 0.12 eV/Å and the next step promises under 0.03 eV, or once they are under 0.35 eV/Å and two steps have gained under 0.03 eV.", "check_against_measurements": {"summary": "This method failed its comparison with measurements on such contacts. Against 47 published barriers of cleanly laid contacts on III–V crystals, nearly all pure metals and two on an antimony-covered face, it was 0.30 eV off (root mean square), and 0.19 eV too low on average. The difference between two contacts on one crystal was 0.22 eV off, which is worse than the 0.17 eV of predicting none, though the difference between two semiconductors under one metal did beat that. These compounds, the ordered alloys and interface energies are unchecked. So these values are this method's, and aren't known to be a real contact's.", "properties": {}}, "notes": ["arsenic's chemical potential is against its layers as r²SCAN relaxed them, which lie much further apart than in grey arsenic", "the 4f electrons of Er are held in the core, as for a trivalent atom", "every interface is clean and at 0 K; the search lets the outer 3 to 4 Å of each crystal mix, which for a reactive metal can take up most or all of the contact, as that may be only 11 Å thick", "the search is short and can miss the lowest arrangement, and the barriers have no image lowering or band bending", "the k-mesh is shifted to leave out the zone's centre, so states at a band's very edge aren't sampled; a negative barrier means that the Fermi level lies in the band, and its size is rough", "VASP supplied the band edges' small steps from the k-mesh to the true extrema, and the spin–orbit shift", "the learned potential was given Y in place of Er", "the two mixed elements' chemical potentials differ as the energies of formation of InAs and GaAs do, or as nearly as the contact allows", "InGaAs₂ is an ordered crystal, which stands for the alloy with equal parts"], "caution": "Some of these results are doubtful; see the notes after them.", "electron_barrier_eV": -0.34, "hole_barrier_eV": 0.86, "hse06_band_gap_eV": 0.52, "interface_energy_J_per_m2": -1.42, "interface_energy_with_no_reservoir_J_per_m2": -1.17, "values_are": "means over the cells", "cells_without_a_result": 0, "barrier_standard_error_eV": 0.27, "barrier_standard_error_is": "from the difference between a cell's two interfaces", "chemical_potentials_against_the_elements_eV": {"In": -0.36, "Ga": -0.49, "As": -0.36, "Er": -0.79, "Pt": -1.59}, "cells": [{"contact_face": "(001)", "contact_strains_percent": [6.9, -2.5], "area_angstrom2": 103.5, "formula": "As57Er48Ga24In24Pt24", "electron_barrier_eV": -0.34, "hole_barrier_eV": 0.86, "interface_energy_J_per_m2": -1.42, "rough_electron_barriers_at_the_semiconductors_upper_and_lower_faces_from_the_field_in_its_middle_eV": [-0.61, -0.07], "depth_of_the_deepest_atom_whose_bonding_differs_from_the_bulks_angstrom": 4.7, "k_mesh": [4, 2, 1], "largest_force_eV_per_angstrom": 0.106, "relaxation_settled": true, "thickest_mixed_layer_angstrom": 4.3, "contact_atoms": 72, "contact_atoms_over_3.6_angstrom_from_the_semiconductors": 34, "structure_from_the_learned_potential": {"lattice_angstrom": [[8.308, -0.0, 0.0], [-0.0, 12.462, 0.0], [-1.785, -0.556, 43.002]], "species": ["Pt", "Pt", "Pt", "Pt", "Pt", "Pt", "Er", "Er", "Er", "As", "Er", "Er", "Er", "As", "As", "As", "As", "As", "Er", "Er", "Er", "As", "As", "Er", "Er", "Er", "As", "As", "As", "As", "As", "In", "In", "In", "In", "In", "In", "Ga", "Ga", "Ga", "Ga", "Ga", "Ga", "As", "As", "As", "As", "As", "As", "In", "In", "In", "In", "In", "In", "As", "As", "As", "As", "As", "As", "Ga", "Ga", "Ga", "Ga", "Ga", "Ga", "As", "As", "As", "As", "As", "As", "In", "In", "In", "In", "In", "In", "As", "As", "As", "As", "As", "As", "Ga", "Ga", "Ga", "Ga", "Ga", "Ga", "As", "As", "As", "As", "As", "As", "In", "In", "In", "In", "In", "In", "As", "As", "As", "As", "As", "As", "Ga", "Ga", "Ga", "Ga", "Ga", "Ga", "Er", "Er", "As", "As", "As", "As", "Er", "As", "Er", "As", "Er", "Er", "Pt", "Er", "Er", "Er", "As", "Er", "Pt", "Er", "Pt", "Er", "Pt", "As", "Pt", "Pt", "Er", "Er", "Er", "Pt", "Pt", "Pt", "Er", "Er", "Er", "Er", "Er", "Er", "Pt", "Pt", "Pt", "Er", "Er", "Er", "Er", "Er", "Er", "Pt", "Pt", "Pt", "Er", "Er", "Er", "Er", "Er", "Er", "Pt", "Pt", "Pt", "Er", "Er", "Er"], "cartesian_positions_angstrom": [[6.246, 6.856, -16.698], [4.131, 10.912, -16.731], [2.034, 2.854, -16.518], [5.972, 2.713, -16.449], [2.103, 6.828, -16.311], [0.079, 11.125, -15.592], [4.012, 1.22, -15.018], [2.007, 4.849, -14.185], [6.12, 9.439, -15.012], [-0.096, 7.062, -14.881], [0.035, 1.586, -14.805], [6.212, 4.886, -14.217], [2.334, 9.57, -14.743], [4.111, 3.362, -13.068], [4.172, 7.044, -14.821], [6.183, 12.436, -13.613], [2.076, 12.431, -13.405], [-0.046, 3.537, -12.8], [4.108, 11.14, -11.638], [-0.061, 7.169, -12.006], [2.077, 2.192, -11.446], [2.019, 9.11, -11.905], [6.168, 9.144, -12.033], [6.148, 2.172, -11.507], [-0.071, 11.137, -12.118], [4.126, 7.189, -11.942], [2.053, 5.326, -10.832], [4.124, 0.916, -9.794], [-0.082, 0.502, -9.858], [6.17, 5.352, -10.821], [4.201, 10.052, -8.806], [-0.03, 5.804, -9.106], [6.852, 9.905, -9.296], [1.837, 2.112, -8.242], [6.339, 2.095, -8.255], [4.118, 5.817, -9.058], [1.493, 10.037, -9.224], [-0.011, -0.656, -7.476], [8.285, 4.016, -7.217], [8.29, 8.028, -7.452], [4.155, 12.132, -7.5], [4.177, 3.938, -7.265], [4.136, 8.002, -7.398], [6.224, 0.032, -6.101], [6.216, 4.173, -5.834], [6.225, 8.27, -5.991], [2.083, 12.491, -6.106], [2.098, 4.16, -5.863], [2.057, 8.275, -5.999], [6.231, 10.385, -4.323], [6.231, 2.077, -4.323], [6.231, 6.231, -4.323], [2.077, 10.385, -4.323], [2.077, 2.077, -4.323], [2.077, 6.231, -4.323], [-0.0, 10.385, -2.726], [8.308, 2.077, -2.726], [8.308, 6.231, -2.726], [4.154, 10.385, -2.726], [4.154, 2.077, -2.726], [4.154, 6.231, -2.726], [0.0, 0.0, -1.363], [8.308, 4.154, -1.363], [8.308, 8.308, -1.363], [4.154, 12.462, -1.363], [4.154, 4.154, -1.363], [4.154, 8.308, -1.363], [6.231, -0.0, 0.0], [6.231, 4.154, 0.0], [6.231, 8.308, 0.0], [2.077, 12.462, 0.0], [2.077, 4.154, 0.0], [2.077, 8.308, 0.0], [6.231, 10.385, 1.597], [6.231, 2.077, 1.597], [6.231, 6.231, 1.597], [2.077, 10.385, 1.597], [2.077, 2.077, 1.597], [2.077, 6.231, 1.597], [-0.0, 10.385, 3.195], [8.308, 2.077, 3.195], [8.308, 6.231, 3.195], [4.154, 10.385, 3.195], [4.154, 2.077, 3.195], [4.154, 6.231, 3.195], [0.0, 0.0, 4.557], [8.308, 4.154, 4.557], [8.308, 8.308, 4.557], [4.154, 12.462, 4.557], [4.154, 4.154, 4.557], [4.154, 8.308, 4.557], [6.233, -0.008, 5.908], [6.231, 4.16, 5.929], [6.233, 8.29, 5.941], [2.075, 12.46, 5.964], [2.074, 4.13, 5.954], [2.076, 8.325, 5.961], [6.227, 2.066, 7.469], [2.062, 6.222, 7.504], [6.212, 6.22, 7.535], [6.248, 10.384, 7.487], [2.062, 2.068, 7.566], [2.067, 10.395, 7.565], [4.179, 2.078, 9.148], [4.182, 10.374, 9.156], [4.093, 6.214, 9.269], [8.263, 2.054, 9.167], [8.332, 6.232, 9.271], [-0.02, 10.378, 9.211], [4.944, -0.001, 10.268], [7.466, 4.107, 10.309], [4.95, 8.33, 10.346], [4.908, 4.104, 10.391], [7.482, -0.008, 10.331], [7.483, 8.334, 10.396], [2.042, 6.184, 11.806], [1.999, 10.35, 12.67], [4.025, 8.21, 12.664], [4.087, 12.44, 12.594], [4.027, 4.179, 12.773], [8.357, 4.176, 12.636], [6.197, 2.07, 12.748], [8.261, 12.424, 12.718], [6.165, 6.201, 13.141], [8.342, 8.194, 12.762], [2.029, 2.031, 13.038], [6.175, 10.324, 13.05], [2.021, 10.389, 15.426], [4.032, 12.483, 15.43], [4.046, 8.345, 15.526], [8.4, 4.286, 15.44], [6.309, 2.094, 15.561], [4.145, 4.0, 15.812], [6.293, 6.261, 15.992], [8.189, 12.322, 15.678], [1.931, 1.988, 15.846], [8.221, 8.391, 15.714], [6.05, 10.391, 15.828], [2.128, 6.334, 16.359], [5.502, 0.363, 17.745], [1.803, 4.037, 17.809], [4.711, 6.359, 18.357], [7.639, 2.342, 18.199], [2.159, 10.573, 18.195], [7.916, 11.752, 18.957], [2.123, 7.769, 18.806], [4.933, 3.424, 18.9], [5.626, 10.103, 18.66], [8.209, 6.042, 18.538], [2.876, 1.525, 18.65], [8.471, 9.223, 20.346], [2.869, 4.628, 20.453], [5.729, 0.748, 20.553], [6.285, 7.268, 20.541], [0.574, 3.073, 20.56], [3.537, 11.402, 20.601], [0.812, 0.255, 21.252], [3.579, 8.441, 21.117], [6.391, 4.269, 21.142], [6.146, 10.4, 22.555], [0.422, 6.571, 22.101], [3.883, 2.148, 23.175], [0.376, 9.314, 23.271], [2.551, 4.89, 23.164], [6.423, 0.759, 23.43], [5.039, 6.312, 23.515], [8.676, 2.846, 23.417], [2.668, 10.912, 23.284], [8.257, 11.77, 25.246], [2.118, 7.708, 25.074], [6.258, 3.788, 25.789], [4.49, 9.092, 24.398], [7.754, 5.468, 24.259], [2.196, 0.882, 24.86], [6.882, 8.235, 25.523], [2.367, 4.303, 25.879], [4.757, -0.594, 25.663]]}, "structure_relaxed_in_r2scan": {"lattice_angstrom": [[8.308, 0.0, 0.0], [0.0, 12.462, 0.0], [-1.743, -0.169, 42.503]], "species": ["Pt", "Pt", "Pt", "Pt", "Pt", "Pt", "Er", "Er", "Er", "As", "Er", "Er", "Er", "As", "As", "As", "As", "As", "Er", "Er", "Er", "As", "As", "Er", "Er", "Er", "As", "As", "As", "As", "As", "In", "In", "In", "In", "In", "In", "Ga", "Ga", "Ga", "Ga", "Ga", "Ga", "As", "As", "As", "As", "As", "As", "In", "In", "In", "In", "In", "In", "As", "As", "As", "As", "As", "As", "Ga", "Ga", "Ga", "Ga", "Ga", "Ga", "As", "As", "As", "As", "As", "As", "In", "In", "In", "In", "In", "In", "As", "As", "As", "As", "As", "As", "Ga", "Ga", "Ga", "Ga", "Ga", "Ga", "As", "As", "As", "As", "As", "As", "In", "In", "In", "In", "In", "In", "As", "As", "As", "As", "As", "As", "Ga", "Ga", "Ga", "Ga", "Ga", "Ga", "Er", "Er", "As", "As", "As", "As", "Er", "As", "Er", "As", "Er", "Er", "Pt", "Er", "Er", "Er", "As", "Er", "Pt", "Er", "Pt", "Er", "Pt", "As", "Pt", "Pt", "Er", "Er", "Er", "Pt", "Pt", "Pt", "Er", "Er", "Er", "Er", "Er", "Er", "Pt", "Pt", "Pt", "Er", "Er", "Er", "Er", "Er", "Er", "Pt", "Pt", "Pt", "Er", "Er", "Er", "Er", "Er", "Er", "Pt", "Pt", "Pt", "Er", "Er", "Er"], "cartesian_positions_angstrom": [[6.221, 6.754, -16.364], [4.131, 10.597, -16.616], [2.014, 2.548, -16.564], [6.204, 2.459, -16.511], [2.077, 6.588, -16.006], [0.09, 10.952, -15.392], [4.039, 1.04, -15.077], [2.068, 5.081, -13.598], [6.107, 9.304, -14.892], [-0.07, 7.049, -14.496], [0.075, 1.433, -14.882], [6.174, 5.121, -13.666], [2.351, 9.422, -14.674], [4.136, 3.236, -13.31], [4.136, 7.019, -14.464], [6.235, 12.369, -13.674], [2.062, 12.358, -13.496], [-0.041, 3.402, -13.019], [4.138, 11.212, -11.775], [-0.057, 7.469, -11.666], [2.083, 2.117, -11.583], [2.043, 9.275, -11.826], [6.18, 9.281, -11.969], [6.174, 2.075, -11.667], [-0.05, 11.216, -12.064], [4.128, 7.465, -11.608], [2.074, 5.415, -10.76], [4.148, 0.919, -9.958], [-0.033, 0.688, -9.975], [6.174, 5.424, -10.785], [4.138, 10.123, -8.865], [-0.032, 5.654, -9.039], [6.802, 9.929, -9.158], [1.984, 2.12, -8.332], [6.287, 2.128, -8.373], [4.136, 5.779, -8.934], [1.461, 9.922, -9.085], [-0.024, -0.646, -7.588], [8.284, 3.867, -7.149], [8.307, 7.911, -7.449], [4.15, 12.119, -7.459], [4.145, 3.793, -7.283], [4.15, 8.061, -7.454], [6.245, 0.039, -6.088], [6.19, 4.167, -5.824], [6.245, 8.275, -6.008], [2.046, 12.504, -6.097], [2.086, 4.165, -5.831], [2.062, 8.269, -5.996], [6.231, 10.385, -4.323], [6.231, 2.077, -4.323], [6.231, 6.231, -4.323], [2.077, 10.385, -4.323], [2.077, 2.077, -4.323], [2.077, 6.231, -4.323], [0.0, 10.385, -2.726], [8.308, 2.077, -2.726], [8.308, 6.231, -2.726], [4.154, 10.385, -2.726], [4.154, 2.077, -2.726], [4.154, 6.231, -2.726], [0.0, 0.0, -1.363], [8.308, 4.154, -1.363], [8.308, 8.308, -1.363], [4.154, 12.462, -1.363], [4.154, 4.154, -1.363], [4.154, 8.308, -1.363], [6.231, 0.0, 0.0], [6.231, 4.154, 0.0], [6.231, 8.308, 0.0], [2.077, 12.462, 0.0], [2.077, 4.154, 0.0], [2.077, 8.308, 0.0], [6.231, 10.385, 1.597], [6.231, 2.077, 1.597], [6.231, 6.231, 1.597], [2.077, 10.385, 1.597], [2.077, 2.077, 1.597], [2.077, 6.231, 1.597], [0.0, 10.385, 3.195], [8.308, 2.077, 3.195], [8.308, 6.231, 3.195], [4.154, 10.385, 3.195], [4.154, 2.077, 3.195], [4.154, 6.231, 3.195], [0.0, 0.0, 4.557], [8.308, 4.154, 4.557], [8.308, 8.308, 4.557], [4.154, 12.462, 4.557], [4.154, 4.154, 4.557], [4.154, 8.308, 4.557], [6.232, -0.016, 5.909], [6.232, 4.156, 5.927], [6.23, 8.286, 5.933], [2.075, 12.453, 5.958], [2.074, 4.134, 5.948], [2.074, 8.319, 5.963], [6.226, 2.062, 7.491], [2.064, 6.218, 7.537], [6.215, 6.216, 7.552], [6.242, 10.371, 7.507], [2.066, 2.066, 7.575], [2.067, 10.39, 7.597], [4.178, 2.078, 9.162], [4.189, 10.374, 9.18], [4.107, 6.201, 9.273], [8.269, 2.047, 9.173], [8.32, 6.218, 9.267], [-0.036, 10.365, 9.222], [4.946, 0.006, 10.311], [7.468, 4.102, 10.334], [4.95, 8.307, 10.381], [4.916, 4.103, 10.437], [7.481, -0.016, 10.363], [7.479, 8.302, 10.436], [2.061, 6.149, 12.016], [1.984, 10.303, 12.878], [4.051, 8.177, 12.704], [4.086, 12.392, 12.629], [4.05, 4.134, 12.816], [8.353, 4.139, 12.66], [6.206, 2.007, 12.818], [8.259, 12.374, 12.737], [6.168, 6.143, 13.354], [8.317, 8.144, 12.796], [2.019, 1.992, 13.171], [6.169, 10.27, 13.198], [2.092, 10.315, 15.515], [4.003, 12.448, 15.472], [4.099, 8.262, 15.594], [8.446, 4.287, 15.476], [6.357, 2.019, 15.52], [4.224, 3.911, 15.949], [6.315, 6.18, 16.073], [8.233, 12.253, 15.732], [1.907, 1.975, 15.895], [8.217, 8.392, 15.802], [6.06, 10.356, 15.871], [2.156, 6.274, 16.349], [5.368, 0.468, 17.749], [1.912, 4.106, 17.845], [4.666, 6.329, 18.371], [7.543, 2.335, 18.131], [2.089, 10.665, 18.181], [7.798, 11.783, 18.886], [2.074, 7.857, 18.616], [4.869, 3.358, 18.896], [5.503, 10.151, 18.636], [8.187, 6.036, 18.485], [2.715, 1.537, 18.696], [8.411, 9.257, 20.163], [2.921, 4.583, 20.529], [5.628, 0.764, 20.488], [6.256, 7.321, 20.441], [0.616, 3.104, 20.351], [3.529, 11.396, 20.405], [0.667, 0.251, 21.182], [3.493, 8.428, 20.964], [6.464, 4.303, 20.978], [6.126, 10.325, 22.317], [0.444, 6.627, 21.926], [4.159, 2.414, 23.301], [0.394, 9.382, 23.024], [2.599, 5.017, 23.205], [6.497, 0.63, 23.135], [5.104, 6.35, 23.311], [8.732, 2.913, 23.238], [2.711, 10.936, 23.018], [8.308, 11.765, 24.958], [2.148, 7.665, 24.772], [6.42, 4.406, 26.026], [4.478, 9.084, 24.197], [7.801, 5.498, 24.042], [2.222, 0.86, 24.436], [6.934, 8.349, 25.232], [2.406, 4.341, 25.968], [4.788, -0.526, 25.344]]}}], "notes_on_the_results": {"notes": ["in cell 1 the two interfaces together are rich in the semiconductor's anions, as the search could choose among a face's endings and add atoms; a real contact with fewer to draw on could have another barrier", "in the cell part of the thin contact has sheared or left its crystal's sites, and the interface energy includes what that gained", "at electron barriers under 0.17 eV the Fermi level is inside r²SCAN's own conduction band, whose electrons may hold the barrier up", "in its cell the two crystals have mixed, so the interface isn't abrupt: the barrier there is that of the mixed layer found, and not of the contact's own crystal and face, and the interface energy includes the heat of that reaction, as far as this thin cell and short search let it go", "the search could add or remove atoms at the chemical potentials given, as if from a reservoir, and the interface energy includes what that gained; had the two crystals been their only source, with pure elements left over or the alloy's proportions shifted, the same cells would give −1.17 J/m², or less if those elements reacted in turn", "along (001) this ordered alloy is a stack of pure planes, and the search tried only three of each face's four endings, so which parent compound's layer meets the contact, and a surplus of up to a plane, may come from that limit or from only a slight preference", "the calculated gap is 0.2 to 0.4 eV narrower than the measured one"]}, "run_times": ["structure search with the learned potential PET-MAD, 3 runs (107 to 177 atoms): 700 to 1,109 s each on 16 vCPUs (AMD EPYC).", "r²SCAN relaxation of a contact's cell in our DFT code (177 atoms): 277 s on 32 vCPUs (AMD EPYC).", "r²SCAN single point of a contact's cell in our DFT code (177 atoms): 222 s on 60 vCPUs (AMD EPYC).", "r²SCAN single point of the bulk semiconductor in our DFT code (4 atoms): 14 s on 16 vCPUs (Intel Xeon).", "r²SCAN single points of the bulk references in our DFT code, 4 runs (1 to 12 atoms): 4 to 17 s each on 8 vCPUs (AMD EPYC).", "r²SCAN single points of the bulk references in our DFT code, 3 runs (1 to 4 atoms): 4 to 7 s each on 16 vCPUs (AMD EPYC)."]}